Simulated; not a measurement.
{"property": "migration barrier of a dopant or an impurity", "host": "GaSb", "host_structure": "zinc-blende", "guest": "Si", "defect": "interstitial Si", "charge": 0, "unpaired_electrons": 0, "choice_of_charge": "A rough first look in r²SCAN tried the charges +4, +2 and 0, and set aside +4, for which it had no lowest form that held its carriers. This one was taken as the lowest of the rest over part of the gap. It needn't be the stable one at a given Fermi level.", "definition": "The highest point of the lowest path that was found on which the guest can travel without end in at least one direction, counted from the defect's lowest form (a form is a relaxed local minimum), at a fixed charge and spin. As for diffusion in equilibrium, the path needn't pass through that form, though a guest that starts there has to get out of it first. The guest may take a host atom's site while that atom stays beside it (within 3.3 Å for the lowest form, unless the path has a lower one, and about 4.7 Å on the way, or 0.3 Å more in the larger cell). It leaves out the energy to form the defect, and any trapping at others.", "method": "Plane-wave PAW DFT in our DFT code, on the host's r²SCAN lattice, with the supercell fixed and all atoms free. Forms were relaxed from many starts and joined by climbing-image elastic bands, in r²SCAN at 420 eV, in 64 sites with 2×2×2 k-points. The search then went on from its low forms and hops in 128 sites with one mean-value k-point. In all it took 159 relaxations and 111 bands in r²SCAN. r²SCAN's barrier is from single points on the deciding structures, at 520 eV with 2×2×2 k-points. HSE06's adds to each of those the change from r²SCAN to HSE06 in the 64-site cell, where both relaxed the forms and the bands. HSE06 had no search of its own. The barrier has no spin polarisation. Single points at 420 eV, with the searches' k-points, then tested the lowest form and the highest saddle against r²SCAN's triplet and, if that lay under 2.5 eV above, against a start with opposite spins. Warnings about magnetism can come from those. There is no zero-point, thermal, spin–orbit or added dispersion term.", "known_errors": "Against measured barriers of interstitials, r²SCAN missed 13 in covalent semiconductors, mostly silicon, by 0.11 eV on average (at worst 0.75 too low); 5 of H, Li and He in TiO₂, SnO₂ and In₂O₃ by 0.42 eV on average (at worst 1.15 too low); and 10 loosely measured ones, most in nitrides, by 0.43 eV on average (at worst 1.15 too low). HSE06 did about as well. None was of a halogen or in HfO₂, ZrO₂ or Al₂O₃, and a measured barrier can include trapping or be along a harder direction. The search can miss a lower form or path. A second one, with other random starts and twice the effort, moved 3 of 97 barriers by over 0.1 eV. VASP, on the same structures, came within 0.02 eV of 18 r²SCAN barriers of closed-shell defects in hosts with a gap, on average, and 0.11 at worst.", "migration_barrier_eV": {"r2SCAN": 0.4, "HSE06": 0.49}, "r2SCAN_barrier_is_for_travel": "in all three dimensions, to within about 0.05 eV", "directions": {"about": "These are r²SCAN's as relaxed, and those by extent count from form A. Directions and planes are in the conventional cell, and stand for their equivalents, which together may span more dimensions than one path does. All but the lowest had a lighter search, and so are upper bounds.", "r2SCAN_barriers_by_extent_of_travel_eV": {"in all three dimensions": 0.43}, "if_it_never_rests_on_a_host_site": {"r2SCAN_barrier_eV": 0.39, "from_a_form_whose_r2SCAN_energy_is_eV": 0.04, "which_is": "Si between the sites. Nearest to the guest are 1 Ga at 2.29 Å and 2 Sb at 2.58 to 2.65 Å."}}, "path": {"about": "Structures and energies here are r²SCAN's as relaxed, before the final single points, and energies count from form A. A letter stands for all of a form's copies by symmetry, and a hop may be taken either way. Up to five of the lowest forms are listed, with those on the path. Other atoms than those named may lie well off their sites. A hop's end can differ from its form's energy, since with few k-points the copies do, and since nearly alike structures count as one form.", "forms": {"A": {"r2SCAN_energy_eV": 0.0, "is": "Si on a site of Sb, with a displaced Sb atom 2.7 Å from it. Nearest to the guest are 3 Ga at 2.44 to 2.49 Å, 1 Sb at 2.66 Å and 1 Ga at 2.85 Å."}, "B": {"r2SCAN_energy_eV": 0.04, "is": "Si between the sites. Nearest to the guest are 1 Ga at 2.29 Å and 2 Sb at 2.58 to 2.65 Å."}, "C": {"r2SCAN_energy_eV": 0.08, "is": "Si between the sites, with a displaced Ga atom 3.1 Å from it. Nearest to the guest are 3 Sb at 2.62 to 2.71 Å and 4 Ga at 3.10 to 3.22 Å."}, "D": {"r2SCAN_energy_eV": 0.08, "is": "Si on a site of Sb, with a displaced Sb atom 2.6 Å from it. Nearest to the guest are 3 Ga at 2.41 to 2.46 Å and 1 Sb at 2.57 Å."}, "E": {"r2SCAN_energy_eV": 0.11, "is": "Si 0.4 Å from a site of Sb, with a displaced Sb atom 2.6 Å from it. Nearest to the guest are 3 Ga at 2.39 to 2.44 Å and 1 Sb at 2.58 Å."}, "F": {"r2SCAN_energy_eV": 0.21, "is": "Si between the sites. Nearest to the guest are 1 Ga at 2.41 Å, 1 Sb at 2.56 Å and 2 Ga at 2.85 to 2.94 Å."}, "G": {"r2SCAN_energy_eV": 0.34, "is": "Si between the sites, with a displaced Sb atom 2.4 Å from it. Nearest to the guest are 2 Ga at 2.35 to 2.36 Å and 1 Sb at 2.43 Å."}}, "hops": [{"hop": 1, "between": ["A", "E"], "largest_moves": "Ga by 1.7 Å", "r2SCAN_energies_along_it_eV": [0.0, 0.05, 0.21, 0.28, 0.19, 0.11]}, {"hop": 2, "between": ["F", "E"], "largest_moves": "Sb by 1.7 Å and Si by 1.4 Å", "r2SCAN_energies_along_it_eV": [0.27, 0.25, 0.43, 0.36, 0.39, 0.19, 0.16]}, {"hop": 3, "between": ["E", "G"], "largest_moves": "Sb by 1.3 Å and Si by 0.9 Å", "r2SCAN_energies_along_it_eV": [0.11, 0.28, 0.45, 0.37, 0.35]}, {"hop": 4, "between": ["B", "G"], "largest_moves": "Si by 1.7 Å and Sb by 1.5 Å", "r2SCAN_energies_along_it_eV": [0.04, 0.15, 0.38, 0.45, 0.38, 0.34], "is_the_highest": true}, {"hop": 5, "between": ["B", "B"], "largest_moves": "Si by 1.4 Å", "r2SCAN_energies_along_it_eV": [0.04, 0.11, 0.31, 0.32, 0.04]}], "a_sequence_of_hops_that_repeats": [1, 2, 2, 3, 4, 5, 4, 3, 1], "at_the_highest_saddle": "Nearest to the guest are 2 Ga at 2.33 to 2.45 Å and 1 Sb at 2.55 Å.", "in_HSE06": "Its value is from another path than this one, which comes close in r²SCAN."}, "r2SCAN_as_relaxed_by_sites_in_the_supercell_eV": {"64": 0.46, "128": 0.43, "64, for the larger cell's form and saddle": 0.44}, "structures": {"about": "The cells are the host's r²SCAN ones. The atoms are those within 4.5 Å of the guest, in Å from it, as r²SCAN relaxed them. The saddle needn't lie beside the lowest form.", "space_group": "F-43m (216)", "conventional_cell_ang": [[6.132, 0.0, 0.0], [0.0, 6.132, 0.0], [0.0, 0.0, 6.132]], "supercell_ang": [[0.0, 12.265, 12.265], [12.265, 0.0, 12.265], [12.265, 12.265, 0.0]], "lowest_form": ["Si 0.00 0.00 0.00", "Ga 1.31 1.31 1.59", "Ga -1.51 1.39 -1.39", "Ga 1.36 -1.60 -1.34", "Sb -2.45 -0.65 0.80", "Ga -0.41 -2.78 0.47", "Sb 2.92 2.91 0.15", "Sb 2.95 -0.11 -2.91", "Sb -0.09 2.98 -2.97", "Sb -3.15 2.94 0.12", "Sb -3.14 -0.10 -2.94", "Sb -0.10 2.94 3.16", "Sb 2.93 -0.11 3.17", "Sb -0.09 -3.16 -2.97", "Sb 2.95 -3.20 0.15", "Sb -0.15 -3.11 3.19"], "highest_saddle": ["Si 0.00 0.00 0.00", "Ga 0.04 -1.65 1.64", "Ga -0.14 1.73 -1.73", "Sb 2.39 0.64 -0.64", "Sb -1.45 0.04 3.09", "Sb -1.45 -3.10 -0.04", "Sb -1.49 0.03 -3.24", "Sb -1.49 3.24 -0.03", "Ga -2.92 1.58 1.49", "Ga -2.92 -1.50 -1.59", "Ga 3.34 1.62 1.58", "Ga 3.35 -1.58 -1.62", "Sb -4.43 0.05 -0.05"]}, "warnings_in_any_run_including_those_set_aside": {"cutoff_below_recommended": "The cutoff of 420 eV is below the recommended 500 eV.", "neb_end_point": "The last end point is at least 0.167 eV higher than another geometry on the same side of the energy maximum, so the barrier from this end point is underestimated.", "barrier_in_doubt": "The path is highest at an end point, so it has no barrier, to the accuracy of force_tolerance.", "gap_may_close": "At image 4 and image 5: The band gap may be spurious or overestimated because this calculation uses exact exchange with too few k-points.", "lost_moment": "An atom or the cell lost its initial magnetic moment."}, "run_times": ["a first look at one charge, with several r²SCAN relaxations side by side, in our DFT code (65 atoms): 1,557 s on 16 vCPUs (AMD EPYC).", "a stretch of the search, which is many r²SCAN relaxations and elastic bands, in our DFT code, 13 runs (65 to 129 atoms): 2,654 to 7,146 s each on 16 vCPUs (AMD EPYC).", "r²SCAN single point, in our DFT code, 2 runs (65 atoms): 91 to 104 s each on 16 vCPUs (AMD EPYC).", "r²SCAN single point, at the higher cutoff and on the finer mesh, in our DFT code, 10 runs (129 atoms): 180 to 297 s each on 16 vCPUs (AMD EPYC).", "relaxations in r²SCAN and then in HSE06, in our DFT code, 3 runs (65 atoms): 370 to 450 s each on 16 vCPUs (AMD EPYC).", "elastic bands in r²SCAN and then in HSE06, with their ends' relaxations, in our DFT code, 7 runs (65 atoms): 901 to 1,556 s each on 32 vCPUs (AMD EPYC).", "HSE06 single point, in our DFT code (65 atoms): 361 s on 16 vCPUs (AMD EPYC).", "r²SCAN single points that test a closed shell against spin-polarised states, in our DFT code (129 atoms): 521 s on 16 vCPUs (AMD EPYC).", "r²SCAN and HSE06 single points that test a closed shell against spin-polarised states, in our DFT code, 2 runs (65 atoms): 2,105 to 2,412 s each on 16 vCPUs (AMD EPYC)."]}